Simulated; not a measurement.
{"formula": "Mn3Cr3Nb2O16", "space_group": "P1", "property": "relaxed structure and formation energy", "method": {"name": "r²SCAN+U (U = 1.7 eV on Mn and 1 eV on Cr)", "program": "dft", "known_error": "On oxides and halides with a U in our tests, it missed measured formation enthalpies by 0.03 eV per atom and volumes by 1% on average. Its competing phases and elements may have used any of our builds. Put on one zero, their energies agreed within 0.13 meV per atom in nine of ten, but about one magnetic run in fifty ended in another state."}, "notes": ["A learned potential took the relaxation's first steps, and DFT finished it. No distortion of lower symmetry was looked for, except any that an order of spins or orbitals brings, so the crystal may be unstable against one.", "The hull is built from a list of measured and predicted phases of these elements, in the same method. Most of those were relaxed by a learned potential and then loosely by DFT, which in a few left the potential's cell as it was.", "The energies of the metals with a U, and of O₂, F₂ and Cl₂, each have a shift that is fitted to measured formation enthalpies.", "A label such as Mn1 counts that element's sites, in the structure's order.", "The formation energy is relative to Mn's fitted energy, Cr's fitted energy, bcc Nb and O₂'s fitted energy.", "In our tests on oxides, the gap in r²SCAN with a U missed measured ones by 0.5 eV on average, and was about as often too wide as too narrow.", "r²SCAN+U can choose the wrong magnetic order, or give one to a crystal that really has none."], "caution": "Some of these results are doubtful; see the notes after them.", "structure": {"cell": {"a": 5.791, "b": 5.774, "c": 9.173, "alpha": 89.83, "beta": 90.99, "gamma": 119.5}, "sites": [["Mn", "1a", 0, 0, 0], ["Mn", "1a", 0.0011, 0.4933, 0.9998], ["Mn", "1a", 0.1837, 0.8312, 0.4951], ["Cr", "1a", 0.4953, 0.4942, 0.9982], ["Cr", "1a", 0.676, 0.3255, 0.4956], ["Cr", "1a", 0.6833, 0.8435, 0.5092], ["Nb", "1a", 0.182, 0.3342, 0.2823], ["Nb", "1a", 0.4927, 0.9958, 0.7838], ["O", "1a", 0.0112, 0.4986, 0.3837], ["O", "1a", 0.1524, 0.3219, 0.8935], ["O", "1a", 0.1624, 0.8272, 0.8857], ["O", "1a", 0.303, 0.6197, 0.119], ["O", "1a", 0.304, 0.1741, 0.1194], ["O", "1a", 0.3566, 0.1348, 0.6156], ["O", "1a", 0.3592, 0.7032, 0.6197], ["O", "1a", 0.5039, 0.9817, 0.3926], ["O", "1a", 0.5085, 0.5012, 0.382], ["O", "1a", 0.6691, 0.3292, 0.8821], ["O", "1a", 0.6679, 0.8335, 0.8842], ["O", "1a", 0.7968, 0.1345, 0.6252], ["O", "1a", 0.8492, 0.6714, 0.5889], ["O", "1a", 0.8427, 0.6673, 0.0962], ["O", "1a", 0.8725, 0.183, 0.1153], ["O", "1a", 1.0132, 0.0032, 0.3867]], "relaxed_in": "r²SCAN+U (U = 1.7 eV on Mn and 1 eV on Cr)", "before_relaxation": {"source": "a calculated one from the Materials Project", "space_group": "P1", "cell": {"a": 5.913, "b": 5.914, "c": 9.305, "alpha": 90.02, "beta": 90.47, "gamma": 119.6}, "sites": [["Mn", "1a", 0, 0, 0], ["Mn", "1a", 0.0002, 0.4943, 1], ["Mn", "1a", 0.1714, 0.833, 0.497], ["Cr", "1a", 0.4929, 0.4937, 0.9998], ["Cr", "1a", 0.6615, 0.3241, 0.4971], ["Cr", "1a", 0.6664, 0.8374, 0.5063], ["Nb", "1a", 0.1681, 0.3316, 0.2846], ["Nb", "1a", 0.4967, 0.9973, 0.786], ["O", "1a", 0.0015, 0.4958, 0.3853], ["O", "1a", 0.1523, 0.3228, 0.8953], ["O", "1a", 0.1641, 0.8282, 0.8863], ["O", "1a", 0.2981, 0.6167, 0.1208], ["O", "1a", 0.2988, 0.1756, 0.1208], ["O", "1a", 0.3447, 0.1305, 0.6192], ["O", "1a", 0.3486, 0.7053, 0.6187], ["O", "1a", 0.492, 0.9839, 0.3947], ["O", "1a", 0.494, 0.4978, 0.3829], ["O", "1a", 0.6654, 0.3267, 0.8834], ["O", "1a", 0.6647, 0.8323, 0.8842], ["O", "1a", 0.7819, 0.1297, 0.6238], ["O", "1a", 0.8343, 0.6731, 0.5878], ["O", "1a", 0.8405, 0.6675, 0.0953], ["O", "1a", 0.871, 0.1832, 0.1155], ["O", "1a", 0.9995, 0.0011, 0.3859]]}}, "values": {"formation_energy_eV_per_atom": -2.244, "energy_above_hull_meV_per_atom": 82, "band_gap_eV": 0.46, "gap_is_direct": false, "least_direct_gap_eV": 0.59, "density_g_per_cm3": 4.74, "volume_Å3_per_atom": 11.12, "magnetic_order": "ferromagnetic", "kind_of_order_is_decided_in_this_method": true, "net_moment_μB_per_formula_unit": 17.0, "dimensions_of_bonding": 3, "is_polar": true, "nearest_neighbours_Å": {"Cr–O": 1.81, "Mn–O": 1.86, "Nb–O": 1.87}, "neighbours": {"Mn1, Mn2 and Mn3": "6 O at 1.86 to 1.99 Å [MnO₆ octahedron, angles 80 to 100°]", "Cr1 and Cr2": "6 O at 1.93 to 2.01 Å [CrO₆ octahedron, angles 80 to 101°]", "Cr3": "6 O at 1.81 to 2.07 Å [CrO₆ octahedron, uneven bonds, angles 81 to 103°]", "Nb1 and Nb2": "6 O at 1.87 to 2.17 Å [NbO₆ octahedron, uneven bonds, angles 73 to 101°]", "O1, O4, O5, O6, O7, O10, O11 and O16": "1 Nb at 1.90 to 2.10 Å, 1 Mn at 1.86 to 1.97 Å and 1 Cr at 1.94 to 2.02 Å", "O2 and O14": "2 Mn at 1.89 to 1.90 Å and 1 Cr at 1.95 to 1.96 Å", "O3": "1 Nb at 1.92 Å and 2 Mn at 1.98 and 1.99 Å", "O8 and O13": "1 Mn at 1.88 to 1.91 Å and 2 Cr at 1.83 to 1.96 Å", "O9": "1 Nb at 1.87 Å and 2 Cr at 2.00 and 2.07 Å", "O12": "2 Cr at 1.81 and 1.96 Å and 1 Nb at 2.13 Å", "O15": "2 Mn at 1.89 Å (97° apart) and 1 Nb at 2.17 Å"}, "shortest_distances_of_other_pairs_Å": {"Cr–Cr": 2.81, "Mn–Mn": 2.85, "Mn–Cr": 2.86, "Mn–Nb": 3.05, "Cr–Nb": 3.07}, "lowest_mixture_of_other_formulas": [{"formula": "CrNbO4", "space_group": "C2/m", "share_of_atoms": 0.5, "formation_energy_eV_per_atom": -2.755, "structure_is_from": "Alexandria"}, {"formula": "MnO2", "space_group": "P4_2/mnm", "share_of_atoms": 0.375, "formation_energy_eV_per_atom": -1.836, "structure_is_from": "the Materials Project"}, {"formula": "CrO2", "space_group": "P4_2/mnm", "share_of_atoms": 0.125, "formation_energy_eV_per_atom": -2.077, "structure_is_from": "the Materials Project"}], "energy_above_that_mixture_meV_per_atom": 82}, "notes_on_the_results": {"notes": ["Through their 6 O, Mn1 and Mn2 each share edges with 2 Mn, 2 Cr and 1 Nb, and corners with 2 Nb. Through its 6 O, Mn3 shares edges with 4 Cr and 1 Nb, and corners with 2 Nb. Through its 6 O, Cr1 shares edges with 4 Mn and 1 Nb, and corners with 2 Nb. Through their 6 O, Cr2 and Cr3 each share edges with 2 Mn, 2 Cr and 1 Nb, and corners with 2 Nb. Through its 6 O, Nb1 shares edges with 2 Mn and 1 Cr, and corners with 2 Mn and 4 Cr. Through its 6 O, Nb2 shares edges with 1 Mn and 2 Cr, and corners with 4 Mn and 2 Cr.", "No other structure of this formula was found to lie lower.", "Occupations of the d shells' natural orbitals, out of 1 for each spin, with U = 1 eV on Cr and 1.7 eV on Mn: Mn1, majority 0.99 × 3, 0.54, 0.51 and minority 0.32, 0.29, 0.13, 0.11, 0.10; Mn2, majority 0.99 × 3, 0.54, 0.51 and minority 0.32, 0.29, 0.13, 0.11, 0.10; Mn3, majority 0.99 × 3, 0.54, 0.52 and minority 0.31, 0.30, 0.13, 0.11, 0.10; Cr1, majority 0.98, 0.97, 0.95, 0.32 × 2 and minority 0.25, 0.24, 0.10, 0.08 × 2. Other sites are left out.", "The electrons with a U may settle in several states, and this is the lowest that a search found in this cell.", "The band gap is indirect, from the zone-boundary point k = (0.5, 0, 0) to the zone-boundary point k = (0, 0, 0.5). Both edges of the gap belong to the majority spin. The least direct gap within one spin lies at the zone-boundary point k = (0.5, 0, 0). Here k is in the reciprocal axes of the conventional cell."]}, "run_times": {"relaxation_and_ground_state": ["The learned potential PET-OMat, first guess at the structure, which DFT may not use (24 atoms): 13 s on 4 vCPUs (AMD EPYC).", "r²SCAN+U single point, 67 runs: from 13 s (24 atoms, 24 k-points, spin-polarised, light settings) to 1.7 min (24 atoms, 192 k-points, spin-polarised) on 16 vCPUs (AMD EPYC), summing to 45 min.", "r²SCAN+U search for the lowest filling of the orbitals, 2 runs (24 atoms, 12 k-points, spin-polarised, light settings): 40 s to 2.4 min each on 4 vCPUs (AMD EPYC).", "r²SCAN+U relaxation, 6 runs (spin-polarised): from 73 s (24 atoms, 75 k-points, 7 steps) to 3.8 min (48 atoms, 84 k-points, 5 steps) on 16 vCPUs (AMD EPYC), summing to 11 min.", "r²SCAN+U single point with band energies, 3 runs (24 atoms, 168 k-points, spin-polarised): from 67 s (bands at 15 k-points) to 2.7 min (bands at 266 k-points) on 16 vCPUs (AMD EPYC), summing to 5.1 min.", "Together these used 17 vCPU-hours."]}}